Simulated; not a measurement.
{"formula": "C11H11NO5", "space_group": "P-1", "property": "relaxed structure and formation energy", "method": {"name": "r²SCAN+rVV10", "program": "dft", "known_error": "On molecular and organic crystals with hydrogen in our tests, none with a Hubbard U, it put 14 formation energies 0.1 eV per atom below their measured enthalpies, and made volumes 5% too small, on average. Its competing phases and elements may have used any of our builds. Put on one zero, their energies agreed within 0.13 meV per atom in nine of ten, but about one magnetic run in fifty ended in another state."}, "notes": ["The hull is built from a list of measured and predicted phases of these elements, in the same method. Most of those were relaxed by a learned potential and then loosely by DFT, which in a few left the potential's cell as it was.", "The formation energy leaves out zero-point energy, which matters with so much hydrogen.", "The cohesive energy is relative to free atoms, and not to free molecules.", "An organic compound can lie far above the hull and still keep, since its bonds change only over high barriers.", "The groups are judged by their atoms' distances, and leave out bonds to metals.", "A label such as C1 counts that element's sites, in the structure's order.", "The formation energy is relative to graphite, H₂ molecules, O₂ molecules and N₂ molecules.", "Our list of phases has no other structure of this formula, so none was compared.", "In a crystal of molecules, the gap in r²SCAN+rVV10 was typically 35 to 45% narrower than by G₀W₀ in our tests."], "structure": {"cell": {"a": 6.53, "b": 8.538, "c": 9.82, "alpha": 97.98, "beta": 96.06, "gamma": 111.16}, "sites": [["C", "2i", 0.0442, 0.3573, 0.0601], ["C", "2i", 0.0917, 0.955, 0.2396], ["C", "2i", 0.1077, 0.0403, 0.7996], ["C", "2i", 0.1301, 0.9007, 0.8664], ["C", "2i", 0.2142, 0.3743, 0.482], ["C", "2i", 0.2315, 0.2556, 0.5606], ["C", "2i", 0.275, 0.5428, 0.5496], ["C", "2i", 0.3083, 0.3039, 0.7044], ["C", "2i", 0.3316, 0.1726, 0.7857], ["C", "2i", 0.3508, 0.594, 0.6922], ["C", "2i", 0.3661, 0.4735, 0.7694], ["H", "2i", 0.0519, 0.5847, 0.8821], ["H", "2i", 0.0374, 0.6908, 0.0484], ["H", "2i", 0.1116, 0.8545, 0.2893], ["H", "2i", 0.1596, 0.3392, 0.3702], ["H", "2i", 0.2135, 0.4483, 0.068], ["H", "2i", 0.1891, 0.1241, 0.5095], ["H", "2i", 0.2416, 0.0532, 0.222], ["H", "2i", 0.396, 0.7258, 0.7416], ["H", "2i", 0.4192, 0.1037, 0.7282], ["H", "2i", 0.426, 0.5128, 0.8805], ["H", "2i", 0.4885, 0.8219, 0.0397], ["O", "2i", 0.0628, 0.2185, 0.1219], ["O", "2i", 0.199, 0.6244, 0.3421], ["O", "2i", 0.3107, 0.8951, 0.9053], ["O", "2i", 0.324, 0.8199, 0.5295], ["O", "2i", 0.4597, 0.2574, 0.9195], ["N", "2i", 0.2652, 0.671, 0.4685]], "relaxed_in": "r²SCAN+rVV10", "before_relaxation": {"source": "a measured one from the Crystallography Open Database", "space_group": "P-1", "cell": {"a": 6.817, "b": 8.598, "c": 10.457, "alpha": 97.75, "beta": 99.66, "gamma": 110.77}, "sites": [["C", "2i", 0.0531, 0.3543, 0.0685], ["C", "2i", 0.0816, 0.948, 0.2428], ["C", "2i", 0.1094, 0.0427, 0.7985], ["C", "2i", 0.1273, 0.9024, 0.8647], ["C", "2i", 0.2263, 0.3744, 0.4949], ["C", "2i", 0.2413, 0.2554, 0.5698], ["C", "2i", 0.2809, 0.541, 0.561], ["C", "2i", 0.3084, 0.3021, 0.7085], ["C", "2i", 0.3281, 0.1693, 0.7878], ["C", "2i", 0.3471, 0.5912, 0.698], ["C", "2i", 0.3606, 0.4705, 0.7718], ["H", "2i", 0.0105, 0.5815, 0.8792], ["H", "2i", 0.0359, 0.6899, 0.0223], ["H", "2i", 0.0902, 0.8584, 0.2845], ["H", "2i", 0.1799, 0.3427, 0.4009], ["H", "2i", 0.1991, 0.4292, 0.0668], ["H", "2i", 0.2057, 0.1411, 0.5265], ["H", "2i", 0.2089, 0.031, 0.2304], ["H", "2i", 0.3825, 0.7056, 0.7407], ["H", "2i", 0.4016, 0.1038, 0.7425], ["H", "2i", 0.4056, 0.5027, 0.8658], ["H", "2i", 0.4951, 0.8102, 0.0456], ["O", "2i", 0.0631, 0.2123, 0.1288], ["O", "2i", 0.2084, 0.6246, 0.36], ["O", "2i", 0.2993, 0.8913, 0.9056], ["O", "2i", 0.3244, 0.8197, 0.5422], ["O", "2i", 0.4625, 0.257, 0.9178], ["N", "2i", 0.2702, 0.6714, 0.4822]]}}, "values": {"formation_energy_eV_per_atom": -0.247, "energy_above_hull_meV_per_atom": 356, "cohesive_energy_eV_per_atom": 4.87, "band_gap_eV": 2.87, "gap_is_direct": false, "least_direct_gap_eV": 2.9, "density_g_per_cm3": 1.58, "volume_Å3_per_atom": 8.9, "magnetic_order": "none", "covalent_groups_of_non_metals_per_formula_unit": {"C11H11NO5": 1}, "dimensions_of_bonding": 0, "is_polar": false, "nearest_neighbours_Å": {"H–O": 0.97, "C–H": 1.08, "C–O": 1.22, "O–N": 1.23, "C–C": 1.33}, "neighbours": {"C1": "3 H at 1.09 Å and 1 O at 1.44 Å", "C2": "2 H at 1.08 Å (117° apart) and 1 C at 1.33 Å", "C3 and C8": "3 C at 1.33 to 1.52 Å", "C4": "2 O at 1.22 and 1.33 Å (123° apart) and 1 C at 1.48 Å", "C5, C6, C10 and C11": "1 H at 1.08 to 1.09 Å and 2 C at 1.38 to 1.40 Å (C–C–C 118 to 121°)", "C7": "2 C at 1.39 Å and 1 N at 1.46 Å", "C9": "1 H at 1.10 Å, 1 O at 1.42 Å and 2 C at 1.50 and 1.52 Å", "H1, H2, H3, H4, H5, H6, H7, H8, H9 and H10": "1 C at 1.08 to 1.10 Å", "H11": "1 O at 0.97 Å, facing 1 O at 1.98 Å (O–H···O 157°)", "O1": "2 C at 1.33 and 1.44 Å (115° apart)", "O2 and O4": "1 N at 1.23 Å", "O3": "1 C at 1.22 Å", "O5": "1 H at 0.97 Å and 1 C at 1.42 Å", "N": "2 O at 1.23 Å (123° apart) and 1 C at 1.46 Å"}, "lowest_mixture_of_other_formulas": [{"formula": "C", "share_of_atoms": 0.375}, {"formula": "H2O", "space_group": "R-3", "share_of_atoms": 0.321, "formation_energy_eV_per_atom": -1.067, "structure_is_from": "the Materials Project"}, {"formula": "(NH4)2CO3·H2O", "space_group": "Pnma", "share_of_atoms": 0.304, "formation_energy_eV_per_atom": -0.855, "structure_is_from": "OQMD"}], "energy_above_that_mixture_meV_per_atom": 356}, "measured": ["Measured at 183 K: a = 6.817 Å, b = 8.598 Å, c = 10.457 Å, α = 97.75°, β = 99.66° and γ = 110.77° (Yin et al., Acta Crystallographica, Section E, 2004; COD 2204101). The relaxed volume is 9.8% smaller. In the measured cell, the relaxed fractional coordinates put every atom but H within 0.19 Å of its measured place, and every H within 0.32 Å. A measured place of H is often rough, above all where it was found with X-rays, which hardly see H and put it too near the atom that it is bonded to."], "notes_on_the_results": {"notes": ["DFT reaches this structure both by itself and after a learned potential has taken the relaxation's first steps. No distortion of lower symmetry was looked for, except any that an order of spins or orbitals brings, so the crystal may be unstable against one.", "Its volume ends 10% smaller and its cell's c ends 6% shorter than in the measured structure from which it began. The calculation leaves out thermal and zero-point expansion.", "The strongest bonds, judged by their lengths, form separate C₁₁H₁₁O₅N groups, and the shortest contact between those is H–O at 1.98 Å. Between atoms other than H it is O–O at 2.77 Å.", "No moments survive from a start with parallel spins.", "The band gap is indirect, from the zone-boundary point k = (0.5, 0, 0) to the zone-boundary point k = (−0.5, 0.5, 0.5). The least direct gap lies at a point near k = (0.39, −0.63, 0.39). Here k is in the reciprocal axes of the conventional cell."]}, "run_times": {"relaxation_and_ground_state": ["The learned potential PET-MAD, first guess at the structure, which DFT may not use (56 atoms): 55 s on 4 vCPUs (AMD EPYC).", "r²SCAN+rVV10 single point, 2 runs (56 atoms, spin-polarised): 11 s (24 k-points) and 12 s (18 k-points) on 16 vCPUs (AMD EPYC).", "r²SCAN+rVV10 relaxation, 5 runs (56 atoms): from 9 s (24 k-points, 2 steps) to 28 s (18 k-points, 15 steps) on 16 vCPUs (AMD EPYC), summing to 90 s.", "r²SCAN+rVV10 single point with band energies, 2 runs (56 atoms, 24 k-points): 21 s (bands at 53 k-points) and 23 s (bands at 92 k-points) on 16 vCPUs (AMD EPYC).", "Together these used 46 vCPU-minutes."]}}